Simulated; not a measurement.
{"material": "amorphous B₀.₈Ge₀.₂O₁.₆ on Si", "family": "amorphous insulators on silicon, germanium and other cubic channels", "design": {"channel": "Si", "host": "B", "guest": "Ge", "share": 0.2, "nitrogen": 0}, "what": "one cell of amorphous B₀.₈Ge₀.₂O₁.₆", "formula": "B40Ge10O80", "method": "Quenched from the melt with the learned potential PET-MAD, which also gave the vibrations, and relaxed with its cell in r²SCAN (our DFT code). The gap with vibrations is from one snapshot, so its difference from the gap at rest is noisy. A gap is at Γ. It passes over one filled level for every 20 anions, and up to as many empty ones that are spread over fewer than ten atoms. The optical permittivity is from r²SCAN in VASP.", "check_against_measurements": {"summary": "This method failed its check, against internal photoemission from one group on 12 channels and photoemission from seven groups on silicon. Between channels, a change in the insulator's conduction edge over the channel's valence edge was 0.68 eV off (root mean square), where 0.5 was allowed and predicting no change gives 0.70. A change of insulator was 0.69 eV off for electrons, against 0.64, and 0.87 for holes, against 0.92. Without silica, both were about twice as far off as predicting no change. Against internal photoemission, the conduction edges of insulators other than silica lay 0.5 eV too low on silicon, on average, and 0.5 eV too high on germanium. Barriers for holes were 0.7 eV too high on average, and Al₂O₃'s and HfO₂'s on silicon 0.9 to 2.3 eV too high. Nine of the alloy channels weren't compared, SiGe among them. The channel's gap, which the barrier for electrons subtracts, is unchecked, as are the density, the permittivity and the bonds.", "properties": {}}, "caveats": ["By our own rule, a cell is partly crystallised if its cations' strongest Bragg peak is over half a perfect crystal's. Glassy ones have 0.15 to 0.4 of it, and some lie between.", "The hybrid's gaps of these glasses can miss those of real films by about 2 eV either way. Silica's is 9.9 eV against a measured 8.9 (Afanas'ev and Stesmans, 2000)."], "quench_ps": 13.8, "partly_crystallised": false, "density_g_cm3": 2.068, "optical_permittivity_zz": 2.036, "gap_ev": {"r2scan": 5.482, "hse06": 6.712, "dielectric_dependent_pbe0": 9.484, "dielectric_dependent_pbe0_with_vibrations": 9.01}, "cations": {"B": {"anions_around": 3.025, "median_bond_angstrom": 1.368}, "Ge": {"anions_around": 4.3, "median_bond_angstrom": 1.754}}, "largest_force_left_ev_angstrom": 0.036, "structure_from_learned_potential": {"lattice_angstrom": [[12.405, 0.0, 0.0], [0.0, 12.405, 0.0], [0.0, 0.0, 12.405]], "sites_fractional": [["B", 0.5048, 0.8805, 0.3106], ["B", 0.864, 0.5847, 0.4582], ["B", 0.4945, 0.8313, 0.7021], ["O", 0.4049, 0.6534, 0.4848], ["O", 0.1017, 0.9113, 0.0508], ["B", 0.8806, 0.2155, 0.3109], ["B", 0.0286, 0.6752, 0.7675], ["B", 0.2337, 0.423, 0.1082], ["O", 0.5716, 0.9942, 0.0333], ["O", 0.5396, 0.8031, 0.7989], ["O", 0.304, 0.6554, 0.7062], ["B", 0.6665, 0.8469, 0.6071], ["O", 0.4317, 0.86, 0.9467], ["O", 0.4, 0.6823, 0.1252], ["O", 0.4695, 0.1799, 0.8434], ["O", 0.3427, 0.7042, 0.3097], ["O", 0.5392, 0.1537, 0.6678], ["B", 0.676, 0.9916, 0.2794], ["B", 0.5383, 0.1288, 0.7748], ["O", 0.9303, 0.65, 0.3934], ["B", 0.3766, 0.3488, 0.5253], ["O", 0.3585, 0.4411, 0.5856], ["O", 0.2172, 0.792, 0.6054], ["O", 0.7194, 0.3571, 0.8362], ["O", 0.7834, 0.9705, 0.2632], ["B", 0.6177, 0.392, 0.5168], ["O", 0.5967, 0.312, 0.306], ["O", 0.4308, 0.9018, 0.3892], ["O", 0.6465, 0.6193, 0.1164], ["Ge", 0.7906, 0.2758, 0.9238], ["O", 0.2946, 0.3536, 0.1699], ["O", 0.7795, 0.7726, 0.8302], ["O", 0.8876, 0.5006, 0.523], ["B", 0.3855, 0.164, 0.9137], ["O", 0.7255, 0.4082, 0.4948], ["O", 0.8648, 0.9428, 0.6754], ["B", 0.017, 0.9507, 0.4759], ["O", 0.3156, 0.2493, 0.921], ["O", 0.3798, 0.346, 0.4144], ["B", 0.8429, 0.8792, 0.2829], ["B", 0.4093, 0.7295, 0.224], ["O", 0.5487, 0.5381, 0.9985], ["Ge", 0.4515, 0.5461, 0.565], ["B", 0.5579, 0.3954, 0.2422], ["O", 0.0517, 0.0337, 0.1938], ["O", 0.5888, 0.2917, 0.5519], ["O", 0.907, 0.9516, 0.4876], ["B", 0.8793, 0.2961, 0.12], ["B", 0.0347, 0.9852, 0.0857], ["B", 0.5875, 0.6437, 0.0216], ["O", 0.8235, 0.2575, 0.2152], ["B", 0.0532, 0.4809, 0.7942], ["O", 0.3869, 0.8289, 0.6804], ["B", 0.1923, 0.8777, 0.5405], ["O", 0.7308, 0.9096, 0.5418], ["B", 0.7172, 0.7195, 0.7571], ["O", 0.6392, 0.0961, 0.2567], ["O", 0.9506, 0.9139, 0.8831], ["B", 0.8058, 0.4365, 0.563], ["O", 0.5769, 0.7365, 0.9709], ["O", 0.8221, 0.3469, 0.0435], ["O", 0.4014, 0.2559, 0.5804], ["O", 0.7637, 0.6342, 0.4387], ["Ge", 0.2794, 0.6441, 0.0634], ["O", 0.4911, 0.8009, 0.2351], ["B", 0.8889, 0.972, 0.953], ["O", 0.9113, 0.2267, 0.8706], ["B", 0.3577, 0.6283, 0.3872], ["B", 0.8351, 0.9323, 0.5701], ["O", 0.7124, 0.7575, 0.6529], ["B", 0.6033, 0.5182, 0.0943], ["B", 0.2777, 0.2544, 0.216], ["O", 0.8009, 0.2002, 0.3863], ["O", 0.2348, 0.5301, 0.1316], ["O", 0.6278, 0.454, 0.7055], ["O", 0.4353, 0.0085, 0.1849], ["O", 0.1725, 0.3857, 0.0247], ["O", 0.6128, 0.4255, 0.1527], ["O", 0.9916, 0.3926, 0.8185], ["O", 0.3266, 0.5234, 0.3706], ["B", 0.199, 0.8567, 0.0695], ["O", 0.9514, 0.8851, 0.2608], ["O", 0.1818, 0.2364, 0.2693], ["O", 0.4677, 0.4476, 0.2727], ["O", 0.9834, 0.1936, 0.3119], ["O", 0.9396, 0.0175, 0.0419], ["Ge", 0.6941, 0.2163, 0.293], ["B", 0.5071, 0.2349, 0.6021], ["O", 0.9853, 0.2775, 0.1165], ["O", 0.358, 0.1808, 0.2077], ["Ge", 0.6596, 0.0505, 0.9433], ["B", 0.3909, 0.4369, 0.3518], ["B", 0.8295, 0.6999, 0.3749], ["O", 0.164, 0.4839, 0.8019], ["O", 0.7977, 0.7862, 0.318], ["O", 0.9688, 0.7513, 0.7171], ["Ge", 0.8872, 0.8481, 0.7766], ["Ge", 0.0741, 0.1898, 0.193], ["O", 0.1197, 0.7038, 0.8236], ["O", 0.2909, 0.9078, 0.089], ["O", 0.5604, 0.8691, 0.6214], ["O", 0.0572, 0.9915, 0.3799], ["O", 0.3104, 0.6142, 0.9285], ["O", 0.1837, 0.7462, 0.0702], ["O", 0.3133, 0.0411, 0.3307], ["O", 0.996, 0.5696, 0.7611], ["O", 0.6144, 0.056, 0.8087], ["B", 0.7228, 0.4037, 0.7379], ["B", 0.3352, 0.9545, 0.396], ["O", 0.551, 0.476, 0.4907], ["O", 0.7812, 0.9789, 0.9372], ["Ge", 0.186, 0.2538, 0.9727], ["O", 0.0999, 0.2397, 0.8629], ["O", 0.8083, 0.4033, 0.669], ["B", 0.0177, 0.9699, 0.2825], ["O", 0.7028, 0.1817, 0.979], ["B", 0.6069, 0.5611, 0.7211], ["B", 0.3043, 0.7594, 0.6636], ["B", 0.0026, 0.288, 0.8507], ["B", 0.3675, 0.0746, 0.2399], ["O", 0.518, 0.6061, 0.6737], ["O", 0.0854, 0.9096, 0.5495], ["O", 0.6075, 0.9197, 0.3186], ["O", 0.151, 0.1589, 0.072], ["O", 0.6773, 0.6197, 0.7814], ["B", 0.5124, 0.7999, 0.9068], ["O", 0.3656, 0.0739, 0.9706], ["Ge", 0.2269, 0.6116, 0.8163], ["O", 0.2611, 0.9267, 0.4724], ["Ge", 0.4221, 0.9668, 0.0446]]}, "structure_after_r2scan": {"lattice_angstrom": [[12.355, -0.444, 0.372], [-0.444, 12.554, 0.547], [0.372, 0.547, 12.68]], "sites_fractional": [["B", 0.4462, 0.9155, 0.2573], ["B", 0.8564, 0.6265, 0.4855], ["B", 0.4832, 0.843, 0.6977], ["O", 0.4548, 0.6386, 0.48], ["O", 0.0807, 0.8838, 0.0575], ["B", 0.8808, 0.1851, 0.302], ["B", 0.0252, 0.6801, 0.7919], ["B", 0.235, 0.4163, 0.0891], ["O", 0.5599, 0.9778, 0.0428], ["O", 0.5125, 0.7997, 0.7931], ["O", 0.3064, 0.6649, 0.7056], ["B", 0.6669, 0.8673, 0.6143], ["O", 0.4143, 0.8627, 0.9392], ["O", 0.3875, 0.6601, 0.1311], ["O", 0.4859, 0.1722, 0.837], ["O", 0.4423, 0.6973, 0.3023], ["O", 0.5539, 0.1342, 0.6688], ["B", 0.633, 0.0035, 0.2818], ["B", 0.5512, 0.1158, 0.7763], ["O", 0.9059, 0.7246, 0.4388], ["B", 0.3985, 0.3361, 0.53], ["O", 0.3787, 0.4228, 0.5868], ["O", 0.2119, 0.7893, 0.6037], ["O", 0.731, 0.3587, 0.8478], ["O", 0.7435, 0.9909, 0.2802], ["B", 0.6502, 0.3857, 0.5224], ["O", 0.6353, 0.3309, 0.3053], ["O", 0.371, 0.8893, 0.3471], ["O", 0.6363, 0.6208, 0.0935], ["Ge", 0.7956, 0.2675, 0.9263], ["O", 0.2982, 0.3591, 0.1554], ["O", 0.758, 0.7857, 0.827], ["O", 0.896, 0.5458, 0.5437], ["B", 0.3964, 0.1566, 0.9077], ["O", 0.7599, 0.4158, 0.5066], ["O", 0.8845, 0.9457, 0.6741], ["B", 0.0207, 0.9395, 0.4676], ["O", 0.3252, 0.2363, 0.8965], ["O", 0.3944, 0.3383, 0.4215], ["B", 0.7997, 0.9038, 0.3046], ["B", 0.4199, 0.7299, 0.2016], ["O", 0.536, 0.5342, 0.9916], ["Ge", 0.4802, 0.5281, 0.5654], ["B", 0.5799, 0.3952, 0.2354], ["O", 0.0541, 0.0129, 0.1828], ["O", 0.6219, 0.281, 0.5559], ["O", 0.9174, 0.9682, 0.486], ["B", 0.8861, 0.2752, 0.1126], ["B", 0.0271, 0.9659, 0.0848], ["B", 0.5697, 0.6416, 0.0084], ["O", 0.8278, 0.2307, 0.2092], ["B", 0.0493, 0.487, 0.8172], ["O", 0.3795, 0.8455, 0.6672], ["B", 0.1873, 0.8779, 0.5423], ["O", 0.74, 0.9387, 0.5566], ["B", 0.7055, 0.7277, 0.7563], ["O", 0.6059, 0.1109, 0.2797], ["O", 0.941, 0.9171, 0.8851], ["B", 0.8269, 0.4559, 0.5762], ["O", 0.5469, 0.7355, 0.9643], ["O", 0.8298, 0.3285, 0.041], ["O", 0.4288, 0.2443, 0.5835], ["O", 0.7489, 0.6374, 0.4575], ["Ge", 0.2731, 0.6411, 0.0592], ["O", 0.4349, 0.8382, 0.1742], ["B", 0.882, 0.9652, 0.9591], ["O", 0.9135, 0.2156, 0.8744], ["B", 0.4203, 0.6197, 0.3819], ["B", 0.848, 0.9489, 0.575], ["O", 0.701, 0.7706, 0.6535], ["B", 0.5994, 0.5161, 0.0778], ["B", 0.2821, 0.2558, 0.1989], ["O", 0.8032, 0.1847, 0.3842], ["O", 0.2119, 0.5178, 0.1096], ["O", 0.6482, 0.4554, 0.7147], ["O", 0.4166, 0.0142, 0.1921], ["O", 0.1919, 0.3734, 0.0046], ["O", 0.6214, 0.4242, 0.1347], ["O", 0.9898, 0.3912, 0.8399], ["O", 0.3664, 0.5213, 0.3725], ["B", 0.1838, 0.8462, 0.0713], ["O", 0.9068, 0.9076, 0.271], ["O", 0.1809, 0.2185, 0.2439], ["O", 0.4876, 0.4359, 0.2688], ["O", 0.9792, 0.1529, 0.2944], ["O", 0.9369, 0.0026, 0.0429], ["Ge", 0.6973, 0.2147, 0.3002], ["B", 0.5313, 0.2207, 0.6037], ["O", 0.9919, 0.26, 0.1031], ["O", 0.368, 0.1939, 0.1962], ["Ge", 0.6559, 0.039, 0.9507], ["B", 0.4147, 0.4301, 0.3547], ["B", 0.7977, 0.734, 0.4105], ["O", 0.1607, 0.496, 0.8143], ["O", 0.7502, 0.8123, 0.3568], ["O", 0.9615, 0.752, 0.7468], ["Ge", 0.8837, 0.8531, 0.7837], ["Ge", 0.0756, 0.1686, 0.1731], ["O", 0.1232, 0.7122, 0.8293], ["O", 0.2676, 0.9151, 0.0829], ["O", 0.5618, 0.8893, 0.6248], ["O", 0.0638, 0.9564, 0.3639], ["O", 0.3115, 0.6322, 0.9252], ["O", 0.1802, 0.736, 0.0756], ["O", 0.3384, 0.0727, 0.35], ["O", 0.9897, 0.5735, 0.797], ["O", 0.6203, 0.0443, 0.8179], ["B", 0.7396, 0.4085, 0.749], ["B", 0.3241, 0.9676, 0.3949], ["O", 0.5795, 0.461, 0.4973], ["O", 0.7738, 0.9706, 0.954], ["Ge", 0.1971, 0.2477, 0.954], ["O", 0.1056, 0.2449, 0.8545], ["O", 0.8278, 0.4122, 0.6793], ["B", 0.0039, 0.96, 0.2792], ["O", 0.6979, 0.169, 0.98], ["B", 0.614, 0.5547, 0.7264], ["B", 0.3004, 0.7674, 0.6581], ["B", 0.0066, 0.2848, 0.8563], ["B", 0.3735, 0.0939, 0.2461], ["O", 0.5247, 0.585, 0.6767], ["O", 0.0786, 0.8947, 0.5439], ["O", 0.5576, 0.9242, 0.2847], ["O", 0.1524, 0.1466, 0.0534], ["O", 0.6719, 0.6228, 0.7844], ["B", 0.487, 0.799, 0.9001], ["O", 0.3761, 0.0739, 0.9811], ["Ge", 0.2267, 0.6234, 0.8208], ["O", 0.2602, 0.9488, 0.4861], ["Ge", 0.4108, 0.9505, 0.0455]]}, "run_times": ["r²SCAN and HSE06 on the channel's crystal in our DFT code (8 atoms): 26 s on 16 vCPUs (Intel Xeon).", "melt, quench and vibrations of the glass with PET-MAD, 6 runs (130 atoms): 2,185 to 4,788 s each on 4 vCPUs (AMD EPYC, Intel Xeon).", "r²SCAN relaxation of the glass in our DFT code, 6 runs (130 atoms): 280 to 979 s each on 16 vCPUs (AMD EPYC, Intel Xeon).", "levels of the glass in our DFT code, once with HSE06 and twice with dielectric-dependent PBE0, 6 runs (130 atoms): 328 to 1,250 s each on 16 vCPUs (AMD EPYC, Intel Xeon).", "melt and quench of the insulator on the channel with PET-MAD, 10 runs (247 atoms): 1,044 to 1,626 s each on 16 vCPUs (AMD EPYC).", "r²SCAN relaxation of the stack in our DFT code, 10 runs (247 atoms): 166 to 711 s each on 16 vCPUs (AMD EPYC, Intel Xeon)."]}